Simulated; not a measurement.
{"material": "A free film of rock salt (Fm-3m) AlN with (110) faces, 9 layers of cations thick, at its crystal's own lattice, bare", "series": ["A free film of rock salt (Fm-3m) AlN with (110) faces, at its crystal's own lattice, bare. What changes is the thickness.", "A free film of a compound in the phase rock salt (Fm-3m) with (110) faces, 9 layers of cations thick, at its crystal's own lattice, bare. What changes is the compound."], "method": "Plane-wave PAW DFT in VASP 6.6.1, with static nuclei and a 600 eV cutoff, on a neutral periodic film of Al9N9 with 14 Å of vacuum and a dipole correction. It was cut from the crystal's r²SCAN+rVV10 structure (indexed on a cell of 4.030, 4.030 and 4.030 Å at 90.0°, 90.0° and 90.0°), with a face of 2.850 × 4.030 Å at 90.0°. Energies are on a 5×2 k-mesh that is shifted off Γ. Levels are on a 6×4 one with Γ, which can miss a band's edge, and so are HSE06's energies, as differences from r²SCAN+rVV10's. One-shot HSE06 is HSE06's energy and levels on r²SCAN+rVV10's orbitals, without self-consistency. There is no vibrational energy, substrate or electrode. The learned potential PET-MAD, with an electrostatic term of ours, relaxed 124 arrangements of a face on 1 cut between the layers of cations, with the inside held, and then 10 whole films. It also relaxed 7 starts made from the forms that like films take at another thickness or strain, in a smaller cell or in a like compound. With steps from PET-MAD, r²SCAN+rVV10 relaxed 1 structure. No larger cell was searched, and no other phase unless this film or a like one fell into it. Every atom was free, with no symmetry. The other functionals' values are single points on that structure and on its crystal's. By our own marks, a film keeps its phase if at most a twentieth of its middle layers' bonds break, as few are new, and as vectors they lie within 0.35 Å of the crystal's on average. A bond that moves by over 1.2 Å counts as broken.", "known_errors": ["r²SCAN+rVV10's bare surface energies, as means over Wulff shapes, against 17 measured on oxides, nearly all by calorimetry on powders: 28% off on average (our mark is 25%), and 7 are too large in size; the changes between them are 79% off (mark 50%), and 37 of 49 go the right way. This missed our marks. The measurements disagree too: monoclinic ZrO2 has 3.45 J/m² by its heat of solution (Radha et al., 2009), and 1.93 by that of adsorbing water (Drazin and Castro, 2015).", "r²SCAN+rVV10's shifts of the outer atoms, against 18 from diffraction on TiO2, Al2O3, MgO and ZnO: 64% off on average (our mark is 40%), and 12 are too large in size; 16 of 18 have the right sign. This missed our marks.", "The crystals' ionisation energies in HSE06, one-shot or self-consistent, against 9 from photoemission on oxides and GaN: 7% off on average (our mark is 10%), and 3 are too large in size; the changes between them are 71% off (mark 50%), and 24 of 27 go the right way. This missed our marks.", "A search with twice the effort, from another seed, found a lower form, by over 0.02 J/m², in 0 of 40 bare films that keep their phase. The largest gain was 0.00 J/m², or 0% of their mean surface energy.", "The records give the forms so found, but a film with no such start may have missed as much.", "In PBEsol, Quantum ESPRESSO's energies for each area differ from VASP's by 1.1% on average, in 82 of our bare films.", "On average over the 39 of our bare AlN films that had both, one-shot HSE06 differs from self-consistent HSE06 by 0.2% in the energy for each area, +0.12 eV (+1.9%) in the ionisation energy and +0.01 eV (+0.3%) in the gap."], "thickness_at_the_crystal's_density_nm": 1.28, "r²SCAN+rVV10_phase": "Of the 30 bonds that its middle has as cut, it has broken 0, and it has made 0 new. As vectors they lie 0.03 Å from the crystal's. The coordination there is 6.0. So it keeps its phase.", "energies": {"about": "The film's energy over that of its crystal, for the area of its two faces, so it's their mean.", "surface_energy_J_per_m2": {"r²SCAN+rVV10": 3.82, "r²SCAN": 3.553, "PBEsol": 3.43, "LDA": 3.595, "one-shot HSE06": 3.533, "HSE06": 3.525, "spread_as_percent_of_the_main_value": 10}, "the_compound's_usual_phase": "wurtzite (P6₃mc)", "the_film's_energy_over_that_phase's_crystal_meV_per_cation": {"r²SCAN+rVV10": 897.6, "r²SCAN": 896.9, "PBEsol": 753.4, "LDA": 760.7, "one-shot HSE06": 877.0, "HSE06": 874.7}, "its_own_crystal's_part_of_that_meV_per_cation": {"r²SCAN+rVV10": 289.1, "r²SCAN": 331.0, "PBEsol": 207.2, "LDA": 188.1, "one-shot HSE06": 314.4, "HSE06": 313.3}}, "r²SCAN+rVV10_stress": {"about": "The film's stress beyond its crystal's, as the mean of its two faces. It's positive where a face would shrink, and x is along the cell's first axis.", "surface_stress_N_per_m": {"xx": -8.57, "yy": 11.01, "xy": 0.01}}, "levels_eV": {"the_top's_vacuum_over_the_bottom's": {"r²SCAN+rVV10": -0.02, "r²SCAN": -0.02, "PBEsol": -0.01, "LDA": -0.01, "HSE06": -0.02}, "about_the_edges": "Against the vacuum beside each face. The film's own edges are its last filled and first empty levels, wherever in the film they lie. The crystal's edges are those of the bulk, placed by the mean potential at the middle layers' cations, so they leave out surface states and confinement.", "the_film's_own_edges": {"r²SCAN+rVV10": {"top": {"ionisation_energy": 4.74, "electron_affinity": 3.15}, "bottom": {"ionisation_energy": 4.75, "electron_affinity": 3.17}, "gap": 1.58}, "one-shot HSE06": {"top": {"ionisation_energy": 5.37, "electron_affinity": 2.98}, "bottom": {"ionisation_energy": 5.39, "electron_affinity": 3.0}, "gap": 2.39}, "HSE06": {"top": {"ionisation_energy": 5.18, "electron_affinity": 2.81}, "bottom": {"ionisation_energy": 5.2, "electron_affinity": 2.83}, "gap": 2.37}}, "the_crystal's_edges": {"r²SCAN+rVV10": {"top": {"ionisation_energy": 5.49, "electron_affinity": -0.07}, "bottom": {"ionisation_energy": 5.5, "electron_affinity": -0.06}, "gap": 5.56}, "one-shot HSE06": {"top": {"ionisation_energy": 6.04, "electron_affinity": 0.06}, "bottom": {"ionisation_energy": 6.06, "electron_affinity": 0.07}, "gap": 5.98}, "HSE06": {"top": {"ionisation_energy": 5.79, "electron_affinity": -0.27}, "bottom": {"ionisation_energy": 5.81, "electron_affinity": -0.26}, "gap": 6.07}}}, "r²SCAN+rVV10_structure": {"about": "Coordinations are Hoppe's effective ones, with their weighted bond lengths. An anion's charge is Bader's, with its hydrogens'. A face's anions are those down to 1.2 Å under its outer layer of cations.", "space_group_within_0.05_A": "Pmmm", "its_cut_leaves_two_like_faces": true, "the_crystal": {"coordination": 6.0, "bond_A": 2.015, "bader_charge_e": 2.48, "anions": ["1 N on 6 cations at 2.01 Å, -2.48 e"]}, "layers_of_cations_from_the_top": {"coordination": [3.9, 5.8, 6.0, 6.0, 6.0, 6.0, 6.0, 5.8, 3.9], "bond_A": [1.958, 1.995, 2.017, 2.012, 2.016, 2.012, 2.017, 1.995, 1.958], "bader_charge_e": [2.29, 2.46, 2.47, 2.47, 2.47, 2.47, 2.47, 2.46, 2.29]}, "spacings_between_them_A": [1.203, 1.55, 1.379, 1.438, 1.438, 1.379, 1.55, 1.203], "their_changes_from_the_crystal's_percent": [-15.6, 8.8, -3.2, 0.9, 0.9, -3.2, 8.8, -15.5], "each_face's_anions_and_any_foreign_ones_inside": {"top": ["1 N on 4 cations at 1.97 Å, -2.27 e"], "bottom": ["1 N on 4 cations at 1.97 Å, -2.27 e"]}, "cell_A": [[2.85, 0.0, 0.0], [0.0, 4.03, 0.0], [0.0, 0.0, 25.3]], "fractional_positions": {"N": "0.4992 0.9998 0.7237; 0.9992 0.4998 0.6696; 0.4992 0.9998 0.6123; 0.9993 0.4998 0.5564; 0.4993 0.9998 0.5000; 0.9993 0.4998 0.4436; 0.4993 0.9998 0.3877; 0.9993 0.4998 0.3304; 0.4993 0.9998 0.2763", "Al": "0.4992 0.4998 0.7202; 0.9992 0.9998 0.6726; 0.4992 0.4998 0.6114; 0.9993 0.9998 0.5568; 0.4993 0.4998 0.5000; 0.9993 0.9998 0.4432; 0.4993 0.4998 0.3887; 0.9993 0.9998 0.3274; 0.4993 0.4998 0.2798"}}, "run_times": ["a crystal's r²SCAN+rVV10 relaxation in VASP, with steps from PET-MAD, 2 runs (2 to 4 atoms): 84 to 162 s each on 8 vCPUs (AMD EPYC).", "a search of the faces with the learned potential PET-MAD, 2 runs (18 atoms): 57 to 87 s each on 16 vCPUs (Intel Xeon).", "a film's r²SCAN+rVV10 relaxation in VASP, with steps from PET-MAD (18 atoms): 242 s on 8 vCPUs (AMD EPYC).", "relaxations with the learned potential PET-MAD (18 atoms): 26 s on 8 vCPUs (Intel Xeon).", "a film's single points in VASP, in r²SCAN+rVV10, r²SCAN, PBEsol and the LDA, with Bader's charges by critic2 (18 atoms): 258 s on 8 vCPUs (AMD EPYC).", "a film's one-shot HSE06 single point in VASP, after one in r²SCAN+rVV10 (18 atoms): 159 s on 16 vCPUs (AMD EPYC).", "a film's HSE06 single point in VASP, after one in r²SCAN+rVV10 (18 atoms): 633 s on 32 vCPUs (AMD EPYC).", "a crystal's single points in VASP, in r²SCAN+rVV10, r²SCAN, PBEsol and the LDA, with Bader's charges by critic2, 3 runs (2 to 4 atoms): 77 to 229 s each on 8 vCPUs (AMD EPYC).", "a crystal's one-shot HSE06 single point in VASP, after one in r²SCAN+rVV10, 3 runs (2 to 4 atoms): 55 to 73 s each on 8 vCPUs (AMD EPYC).", "a crystal's HSE06 single point in VASP, after one in r²SCAN+rVV10, 3 runs (2 to 4 atoms): 232 to 517 s each on 16 vCPUs (AMD EPYC)."]}